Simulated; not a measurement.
{"material": "amorphous SiO₂/largely crystalline HfO₂ with an oxide layer of 75% Lu and 25% Gd", "family": "dipole layers between amorphous silica and largely crystalline hafnia", "design": {"dopant": "Lu", "codopant": "Gd", "share": 25}, "added_cations_1e14_per_cm2": {"Gd": 1.81, "Lu": 5.44}, "method": "Learned potentials made this structure. NEP89 quenched the two films, and PET-MAD relaxed them, and then, with every mass set to 25 u, melted the middle of the stack at 5000 K, held it at 3200 K for 4.5 ps, cooled it to 1400 K in 9 ps and then to 100 K, and relaxed it. r²SCAN in VASP at 420 eV (PAW, Γ point, dipole correction) then relaxed it for up to 12 steps, towards 0.12 eV/Å. Atoms tagged 0 stayed where the potentials put them, and those tagged 2 moved as one body. A threshold shift is the vacuum step of a blank, which is the same stack with a layer of HfO₂, less this stack's. The learned potential is poor for open 4f shells, so it melted Y in place of Gd, and only the DFT relaxation tells the two apart. There Gd is trivalent, with its 4f electrons held in the core, so their levels are left out of the gap. Our DFT code has no PAW file of Eu, Gd or Yb with 4f in the core, so VASP calculated these cells. The undoped ones are our DFT code's.", "check_against_measurements": "This method missed its check: for six elements, differences between mean shifts were 0.32 V off, where 0.25 was allowed and predicting no change gives 0.44. That supports a large change's direction, and not its size. The other quantities are unchecked. Measured with Gd alone, in other stacks: about −0.35 V from a cap of unknown dose, though +0.11 V without the gate's silicon overlayer (Caraveo-Frescas et al., Applied Physics Letters, 2012). No measured shift was compared for Lu.", "limits": "There is no silicon channel, gate metal or fixed charge, and the layer was put at the interface by hand. The potentials have no explicit long-range electrostatics. PET-MAD's energies favour large dipoles more than r²SCAN's do, so it probably exaggerates differences between layers. The slab's free faces can set its gap. The melt's height is fixed by an assumed volume for each oxide, which the added thickness mostly repeats.", "note": "This is one small glass. Its step scatters from glass to glass by 0.6 to 1.2 V, depending on the layer, so only the mean of many is a prediction. A state's shares are of its weight inside VASP's PAW spheres, and another division would give other shares.", "zero_of_the_shifts": "The blank only adds HfO₂ to HfO₂, which should shift nothing, yet its vacuum step lies 0.26 ± 0.05 V from that of the stack with no layer, for an unknown cause. So the zero of these shifts is unsure by about that much, and those from the blank were mostly more negative than the measured ones.", "threshold_shift_of_all_cells_V": {"mean": -0.373, "standard_error": 0.072, "cells": 128, "mean_from_the_stack_with_no_layer": -0.108}, "r2SCAN": {"vacuum_step_hafnia_less_silica_eV": -0.824, "slab_gap_eV": 3.932, "highest_filled_state_shares": {"O": 0.94, "Si": 0.0, "Hf": 0.05, "Lu": 0.0, "Gd": 0.01}, "lowest_empty_state_shares": {"O": 0.36, "Si": 0.1, "Hf": 0.34, "Lu": 0.18, "Gd": 0.02}, "threshold_shift_V": -1.562, "largest_force_left_eV_per_angstrom": 0.263, "dopants": {"Gd": {"effective_coordination_number": 6.22, "oxygen_bond_angstrom": 2.294, "share_of_its_oxygens_on_Si": 0.08, "share_of_its_oxygens_on_Hf": 1.0}, "Lu": {"effective_coordination_number": 5.07, "oxygen_bond_angstrom": 2.148, "share_of_its_oxygens_on_Si": 0.48, "share_of_its_oxygens_on_Hf": 0.59}}, "Si_O_Si_bridges": 38, "oxygens_on_one_Si": 19, "O_O_bonds": 0}, "structure_from_the_learned_potentials": {"cell_angstrom": [10.5, 10.5, 29.0], "elements": "O Si Si Si O O O Si O O O Si Si O Si O Si Si Si O Si O O Si O O O Si Si O O O O O Si O O Si O O Si O O O O Si O O Si O O O O Si O Si O O O Si Si O O Si O O O O O O O O Hf O O Hf O O O O Hf O O Hf Hf O Hf O O O Hf O Hf O O O O O Hf O Hf O O O Hf O O Hf O O Hf Hf O O Hf O O O O Hf Hf O O O O Hf O Hf O O Hf O O O Hf O O O Hf O Hf O O Hf Lu O O O O Lu O Gd O Lu O O Gd Lu O O Lu O Lu O", "tags": "11100011111001000110111001011001110001011000001100101011000001110010000121212211121221122211111221212111221211112122221122111122221211222222112111111111111111111111", "positions_angstrom": [[2.67, 4.163, 12.076], [4.177, 4.351, 11.339], [6.744, 6.941, 8.99], [1.159, 3.825, 5.863], [6.919, 7.622, 5.879], [6.469, 1.469, 6.1], [9.99, 4.416, 9.863], [1.83, 4.274, 13.407], [9.521, 8.76, 15.747], [7.337, 0.704, 10.985], [4.023, 0.376, 11.041], [8.874, 3.632, 6.189], [10.361, 4.846, 8.364], [4.928, 2.868, 15.278], [3.841, 4.795, 5.667], [1.033, 4.197, 7.45], [7.846, 0.888, 6.778], [8.2, 1.29, 9.807], [3.418, 9.777, 10.093], [4.77, 3.497, 5.268], [8.356, 4.409, 10.221], [9.834, 0.817, 10.044], [0.874, 7.35, 14.546], [8.081, 8.376, 6.763], [1.217, 0.791, 8.1], [0.288, 4.218, 13.347], [1.856, 8.238, 7.281], [2.222, 8.286, 14.628], [0.455, 10.482, 9.233], [8.982, 2.022, 6.482], [10.392, 9.069, 8.732], [5.175, 3.29, 11.963], [6.133, 7.553, 10.332], [8.123, 4.636, 11.763], [2.26, 1.358, 6.997], [3.602, 4.779, 7.266], [3.718, 9.927, 8.49], [6.36, 2.202, 14.933], [2.317, 4.683, 5.075], [7.984, 2.896, 9.729], [2.489, 0.533, 15.046], [7.567, 8.204, 8.322], [1.594, 2.268, 5.848], [10.159, 4.002, 5.237], [4.715, 6.122, 5.345], [6.066, 3.047, 6.151], [4.486, 5.926, 11.569], [3.665, 8.266, 10.593], [0.318, 7.854, 7.756], [0.245, 6.421, 8.53], [8.781, 7.01, 14.049], [8.157, 9.908, 6.222], [2.557, 4.475, 14.787], [4.162, 3.597, 8.208], [7.526, 3.334, 14.627], [4.916, 7.503, 11.393], [7.372, 3.883, 5.627], [3.384, 2.216, 7.81], [7.768, 0.681, 8.363], [3.17, 9.232, 7.114], [5.41, 7.195, 6.355], [3.974, 4.015, 9.749], [7.566, 5.598, 9.392], [9.924, 8.116, 14.289], [5.585, 6.609, 7.87], [2.811, 0.039, 6.221], [3.977, 0.14, 14.675], [9.612, 7.793, 6.635], [8.996, 4.578, 7.511], [4.389, 8.449, 6.423], [5.712, 3.369, 7.723], [1.664, 10.093, 10.358], [4.219, 10.475, 23.497], [1.885, 0.088, 18.253], [5.691, 10.476, 22.112], [3.262, 10.457, 19.718], [2.926, 8.732, 23.869], [8.211, 6.974, 21.917], [4.31, 1.668, 19.893], [1.889, 8.687, 20.21], [3.245, 7.004, 19.774], [8.214, 3.475, 21.919], [7.069, 8.655, 20.197], [4.219, 3.475, 23.499], [6.803, 5.228, 22.403], [9.87, 3.613, 18.19], [8.521, 3.293, 16.576], [5.686, 6.976, 22.11], [0.12, 1.725, 23.92], [0.119, 8.726, 23.922], [3.309, 3.422, 16.327], [9.634, 5.249, 20.083], [8.513, 3.478, 19.868], [7.147, 1.779, 20.245], [1.696, 1.801, 20.132], [2.966, 10.476, 21.911], [5.367, 8.724, 23.925], [1.718, 9.627, 15.494], [9.471, 3.475, 23.5], [7.212, 6.81, 18.243], [1.552, 5.23, 22.398], [9.828, 10.42, 18.117], [1.677, 1.072, 13.684], [4.676, 10.303, 18.064], [1.556, 1.727, 22.396], [0.435, 6.979, 22.107], [9.757, 1.76, 16.406], [6.806, 1.725, 22.405], [6.695, 8.665, 16.272], [9.618, 1.712, 19.825], [1.144, 10.186, 12.432], [5.838, 8.698, 18.449], [5.691, 3.476, 22.112], [7.082, 5.193, 20.282], [1.555, 8.728, 22.395], [0.44, 10.477, 22.106], [0.118, 5.227, 23.922], [5.364, 5.227, 23.925], [4.721, 6.939, 18.176], [0.554, 1.65, 18.338], [9.469, 6.976, 23.499], [8.217, 10.469, 21.919], [7.264, 3.672, 18.186], [1.779, 5.249, 20.252], [2.361, 1.716, 16.145], [8.566, 10.408, 19.852], [2.964, 3.478, 21.915], [9.474, 10.473, 23.498], [8.177, 5.228, 23.873], [8.18, 1.728, 23.874], [8.525, 6.976, 19.836], [2.924, 5.232, 23.869], [4.397, 8.704, 19.962], [4.386, 5.279, 20.094], [6.804, 8.726, 22.402], [2.959, 6.985, 21.913], [0.438, 3.478, 22.107], [2.927, 1.729, 23.868], [4.216, 6.978, 23.498], [5.368, 1.725, 23.925], [0.615, 5.276, 18.622], [9.625, 8.665, 19.973], [8.177, 8.725, 23.875], [5.77, 5.281, 18.708], [8.816, 4.881, 13.646], [1.94, 6.805, 18.204], [9.803, 6.848, 18.043], [7.001, 1.682, 16.381], [3.594, 7.712, 15.134], [8.324, 7.051, 16.408], [4.612, 3.714, 17.897], [5.872, 1.654, 18.434], [2.322, 8.85, 13.06], [5.656, 1.277, 11.978], [6.398, 0.936, 13.946], [10.072, 9.286, 13.161], [0.712, 8.687, 18.333], [5.225, 8.979, 14.675], [1.898, 3.673, 17.908], [8.936, 5.084, 15.894], [3.167, 3.453, 19.797], [7.298, 10.341, 18.294], [8.445, 10.487, 16.477], [5.356, 8.249, 12.73]]}, "structure_after_r2SCAN": {"cell_angstrom": [10.5, 10.5, 29.0], "elements": "O Si Si Si O O O Si O O O Si Si O Si O Si Si Si O Si O O Si O O O Si Si O O O O O Si O O Si O O Si O O O O Si O O Si O O O O Si O Si O O O Si Si O O Si O O O O O O O O Hf O O Hf O O O O Hf O O Hf Hf O Hf O O O Hf O Hf O O O O O Hf O Hf O O O Hf O O Hf O O Hf Hf O O Hf O O O O Hf Hf O O O O Hf O Hf O O Hf O O O Hf O O O Hf O Hf O O Hf Lu O O O O Lu O Gd O Lu O O Gd Lu O O Lu O Lu O", "tags": "11100011111001000110111001011001110001011000001100101011000001110010000121212211121221122211111221212111221211112122221122111122221211222222112111111111111111111111", "positions_angstrom": [[2.657, 4.162, 12.077], [4.165, 4.323, 11.346], [6.746, 6.94, 8.99], [1.159, 3.825, 5.863], [6.919, 7.622, 5.879], [6.469, 1.469, 6.1], [9.992, 4.417, 9.864], [1.803, 4.251, 13.4], [9.548, 8.679, 15.79], [7.306, 0.742, 10.995], [4.016, 0.358, 11.018], [8.874, 3.632, 6.189], [10.361, 4.846, 8.364], [4.952, 2.813, 15.296], [3.841, 4.795, 5.667], [1.033, 4.197, 7.45], [7.846, 0.888, 6.778], [8.182, 1.298, 9.809], [3.4, 9.749, 10.091], [4.77, 3.497, 5.268], [8.356, 4.411, 10.218], [9.818, 0.822, 10.034], [0.925, 7.313, 14.543], [8.081, 8.376, 6.763], [1.217, 0.791, 8.1], [0.257, 4.228, 13.325], [1.856, 8.238, 7.281], [2.265, 8.27, 14.578], [0.449, 10.484, 9.233], [8.982, 2.022, 6.482], [10.392, 9.069, 8.732], [5.133, 3.217, 11.951], [6.119, 7.54, 10.326], [8.104, 4.634, 11.76], [2.26, 1.358, 6.997], [3.602, 4.779, 7.266], [3.718, 9.927, 8.49], [6.376, 2.135, 14.93], [2.317, 4.683, 5.075], [7.99, 2.904, 9.71], [2.508, 0.499, 14.993], [7.567, 8.204, 8.322], [1.594, 2.268, 5.848], [10.159, 4.002, 5.237], [4.715, 6.122, 5.345], [6.066, 3.047, 6.151], [4.493, 5.896, 11.571], [3.644, 8.232, 10.576], [0.318, 7.854, 7.756], [0.245, 6.421, 8.53], [8.82, 6.944, 14.07], [8.157, 9.908, 6.222], [2.53, 4.389, 14.788], [4.162, 3.597, 8.208], [7.535, 3.257, 14.588], [4.895, 7.475, 11.379], [7.372, 3.883, 5.627], [3.384, 2.216, 7.81], [7.768, 0.681, 8.363], [3.17, 9.232, 7.114], [5.41, 7.195, 6.355], [3.964, 4.006, 9.748], [7.586, 5.609, 9.385], [9.959, 8.055, 14.32], [5.585, 6.609, 7.87], [2.811, 0.039, 6.221], [3.984, 0.102, 14.563], [9.612, 7.793, 6.635], [8.996, 4.578, 7.511], [4.389, 8.449, 6.423], [5.712, 3.369, 7.723], [1.658, 10.073, 10.348], [4.213, 10.41, 23.465], [1.883, 0.075, 18.242], [5.686, 10.411, 22.08], [3.25, 10.381, 19.699], [2.921, 8.667, 23.837], [8.206, 6.909, 21.886], [4.266, 1.602, 19.868], [1.891, 8.624, 20.164], [3.237, 6.938, 19.757], [8.209, 3.41, 21.887], [7.062, 8.588, 20.187], [4.213, 3.41, 23.468], [6.798, 5.163, 22.372], [9.858, 3.546, 18.179], [8.526, 3.228, 16.575], [5.681, 6.911, 22.078], [0.114, 1.66, 23.888], [0.114, 8.661, 23.89], [3.314, 3.377, 16.329], [9.624, 5.189, 20.064], [8.5, 3.425, 19.854], [7.139, 1.715, 20.224], [1.67, 1.765, 20.133], [2.96, 10.411, 21.879], [5.361, 8.659, 23.893], [1.761, 9.591, 15.469], [9.465, 3.41, 23.468], [7.203, 6.77, 18.235], [1.547, 5.165, 22.366], [9.814, 10.406, 18.123], [1.647, 1.023, 13.654], [4.654, 10.205, 18.053], [1.551, 1.662, 22.365], [0.429, 6.913, 22.075], [9.745, 1.698, 16.379], [6.801, 1.66, 22.373], [6.723, 8.607, 16.246], [9.596, 1.667, 19.83], [1.09, 10.156, 12.41], [5.828, 8.632, 18.463], [5.685, 3.411, 22.081], [7.078, 5.133, 20.26], [1.55, 8.663, 22.363], [0.434, 10.412, 22.074], [0.112, 5.162, 23.89], [5.359, 5.162, 23.894], [4.717, 6.878, 18.181], [0.547, 1.608, 18.378], [9.463, 6.911, 23.468], [8.211, 10.404, 21.887], [7.265, 3.62, 18.166], [1.772, 5.172, 20.234], [2.428, 1.67, 16.101], [8.556, 10.354, 19.838], [2.958, 3.413, 21.884], [9.468, 10.408, 23.467], [8.172, 5.163, 23.841], [8.174, 1.663, 23.842], [8.523, 6.915, 19.822], [2.918, 5.166, 23.837], [4.391, 8.636, 19.953], [4.379, 5.212, 20.075], [6.799, 8.661, 22.371], [2.954, 6.92, 21.882], [0.433, 3.413, 22.075], [2.922, 1.663, 23.836], [4.21, 6.912, 23.466], [5.362, 1.66, 23.894], [0.605, 5.206, 18.622], [9.604, 8.601, 19.912], [8.172, 8.66, 23.844], [5.765, 5.226, 18.705], [8.781, 4.825, 13.655], [1.944, 6.698, 18.191], [9.786, 6.75, 18.017], [7.046, 1.614, 16.358], [3.66, 7.723, 15.056], [8.316, 6.96, 16.415], [4.596, 3.676, 17.898], [5.846, 1.594, 18.405], [2.289, 8.839, 13.007], [5.612, 1.201, 12.03], [6.412, 0.842, 13.965], [10.074, 9.228, 13.19], [0.702, 8.63, 18.251], [5.291, 8.991, 14.634], [1.887, 3.583, 17.9], [8.887, 5.017, 15.873], [3.16, 3.394, 19.787], [7.289, 10.259, 18.282], [8.46, 10.413, 16.493], [5.334, 8.237, 12.708]]}, "run_times": ["melt and quench of 2 cells with the learned potential PET-MAD, 64 runs (164 atoms): 4,223 to 5,994 s each on 4 vCPUs (AMD EPYC).", "r²SCAN relaxation in VASP, 128 runs (164 atoms): 2,207 to 19,687 s each on 16 vCPUs (AMD EPYC, Intel Xeon).", "HSE06 single point in VASP, 4 runs (164 atoms): 1,446 to 2,193 s each on 16 vCPUs (AMD EPYC)."]}